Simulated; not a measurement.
{"formula": "Au2TeS", "space_group": "Cm", "property": "Seebeck coefficient against doping and temperature", "of": {"carriers": "electrons"}, "method": {"name": "Boltzmann equation at a constant relaxation time, on r²SCAN's bands with spin–orbit coupling and without rVV10", "program": "The DFT code and BoltzTraP2 26.3.1", "known_error": "In our tests on six undoped semimetals at 300 K, it had the wrong sign in four, and missed the measured coefficients by 9 to 177 μV/K. In later tests with the DFT code on ScAs and WSi₂, whose bands overlap by over 1 eV, it had the right signs, and missed their small coefficients by up to 7 μV/K. Our only test on a doped crystal whose bands overlap by over 0.1 eV in r²SCAN was Cu₃SbSe₄, which is really a semiconductor, and there it missed measured coefficients by up to 340 μV/K."}, "notes": ["BoltzTraP2 interpolated the bands from 643 k-points that symmetry leaves distinct, and misses further points near the edges by about 3 meV.", "Each mass is that of one parabolic band with as many electrons and the same conductivity or Seebeck coefficient. Those are of the electrons alone, and count the undoped crystal's own among them.", "The values without an axis are for grains of all orientations side by side. In so low a symmetry the axes are the conductivity's principal ones, which are found anew at each doping and temperature.", "While one sign of carrier conducts, the coefficient depends on how the relaxation time changes with energy, and not on its length. The second set of values has scattering in proportion to the density of states, which in doped crystals missed measurements by more, nearly always falling short, and sometimes had the wrong sign. Among undoped semimetals it had the measured sign in CoSi, NbP, NbAs, TaAs and ScAs, but on r²SCAN's bands not in Fe₂VAl.", "Doping only moves the Fermi level in the static crystal's bands, which is crude at 10²¹ per cm³. Phonon drag and polarons are left out, and whether the crystal can be so doped or so heated isn't calculated."], "caution": "Some of these results are doubtful; see the notes after them.", "structure": {"cell": {"a": 8.349, "b": 3.752, "c": 6.425, "beta": 106.37}, "sites": [["Au", "2a", 0, 0, 0], ["Au", "2a", 0.5007, 0, 0.5346], ["Te", "2a", 0.6725, 0, 0.2565], ["S", "2a", 0.3514, 0, 0.7906]], "relaxed_in": "r²SCAN+rVV10", "starting_structure": "a calculated one from the Open Quantum Materials Database"}, "values": {"net_doping_per_cm3": [1e+18, 1e+19, 1e+20, 1e+21], "seebeck_coefficient_microvolt_per_K": {"300 K": [-6, -7, -18, -21], "600 K": [-13, -14, -29, -43], "900 K": [-18, -20, -33, -62]}, "seebeck_coefficient_with_scattering_by_density_of_states_microvolt_per_K": {"300 K": [-41, -43, -56, 1], "600 K": [-58, -59, -63, -2], "900 K": [-57, -57, -59, -11]}, "seebeck_coefficient_by_axis_microvolt_per_K": {"best conducting": {"300 K": [-8, -9, -19, -20], "600 K": [-14, -15, -30, -41], "900 K": [-18, -20, -34, -60]}, "second": {"300 K": [-17, -18, -28, -20], "600 K": [-27, -28, -41, -42], "900 K": [-31, -33, -45, -61]}, "third": {"300 K": [47, 47, 40, -29], "600 K": [49, 48, 34, -58], "900 K": [36, 35, 21, -76]}}, "conductivity_over_relaxation_time_1e18_per_ohm_m_s": {"300 K": [24, 24, 25, 79], "600 K": [28, 29, 30, 78], "900 K": [35, 35, 36, 76]}, "conductivity_over_relaxation_time_by_axis_1e18_per_ohm_m_s": {"best conducting": {"300 K": [33, 33, 35, 110], "600 K": [40, 40, 42, 110], "900 K": [48, 48, 50, 110]}, "second": {"300 K": [30, 30, 33, 110], "600 K": [37, 37, 39, 110], "900 K": [45, 45, 48, 100]}, "third": {"300 K": [7.7, 7.6, 6.4, 20], "600 K": [9.1, 9.0, 8.3, 20], "900 K": [11, 11, 11, 20]}}, "undoped_seebeck_coefficient_microvolt_per_K": {"300 K": -5, "600 K": -12, "900 K": -18}, "undoped_seebeck_coefficient_with_scattering_by_density_of_states_microvolt_per_K": {"300 K": -41, "600 K": -58, "900 K": -57}, "undoped_seebeck_coefficient_by_axis_microvolt_per_K": {"best conducting": {"300 K": -8, "600 K": -13, "900 K": -18}, "second": {"300 K": -17, "600 K": -27, "900 K": -31}, "third": {"300 K": 47, "600 K": 49, "900 K": 36}}, "undoped_conductivity_over_relaxation_time_1e18_per_ohm_m_s": {"300 K": 24, "600 K": 28, "900 K": 35}, "undoped_conductivity_over_relaxation_time_by_axis_1e18_per_ohm_m_s": {"best conducting": {"300 K": 33, "600 K": 40, "900 K": 48}, "second": {"300 K": 30, "600 K": 37, "900 K": 45}, "third": {"300 K": 7.7, "600 K": 9.1, "900 K": 11}}, "undoped_carriers_of_each_sign_per_cm3": {"300 K": 1.4e+20, "600 K": 1.8e+20, "900 K": 2.3e+20}, "fermi_level_above_the_conduction_band_bottom_eV": {"300 K": [0.18, 0.18, 0.2, 0.51], "600 K": [0.19, 0.19, 0.21, 0.5], "900 K": [0.2, 0.2, 0.23, 0.48]}, "conductivity_mass_in_electron_masses": {"300 K": [0.25, 0.25, 0.25, 0.36], "600 K": [0.26, 0.26, 0.27, 0.36], "900 K": [0.29, 0.29, 0.29, 0.37]}, "seebeck_mass_in_electron_masses": {"300 K": [0.61, 0.61, 0.62, 0.69], "600 K": [0.61, 0.61, 0.62, 0.72], "900 K": [0.63, 0.63, 0.64, 0.75]}, "highest_power_factor_over_relaxation_time_1e10_W_per_m_K2_s": {"300 K": 4.2, "600 K": 14, "900 K": 29}, "doping_at_that_power_factor_per_cm3": {"300 K": 4e+20, "600 K": 1e+21, "900 K": 1e+21}, "seebeck_coefficient_at_that_power_factor_microvolt_per_K": {"300 K": -32, "600 K": -43, "900 K": -62}, "overlap_of_these_bands_eV": 0.26}, "ground_state": {"method": "r²SCAN+rVV10", "program": "dft", "energy_above_hull_meV_per_atom": 25, "magnetic_order": "none"}, "notes_on_the_results": {"notes": ["The undoped crystal's own electrons and holes change the coefficient by 10 μV/K or more up to 10²⁰ per cm³ at 300 K, up to 10²⁰ at 600 K and up to 10²⁰ at 900 K, and the second set's often at heavier doping and lower temperature too. Those values hang on the overlap, and on giving electrons and holes the same relaxation time. r²SCAN can close a real gap. HSE06 gives these bands no gap.", "The bands have an overlap of 0.26 eV, against an overlap of 0.19 eV without spin–orbit coupling. A narrow gap or an overlap can change much with the method, and these results with it.", "Within 0.3 eV of their bottom, the conduction bands have minima at a point near k = (1, 0.3, 0) (2 valleys, in one spin–orbit branch) and at a point near k = (1, 0.3, 0) (2 valleys, in one spin–orbit branch, 0.12 eV higher). Here k is in the reciprocal axes of the conventional cell. Valleys with a barrier of under 15 meV between them count as one. Where the coupling parts the spins, a valley that is named for a point may lie beside it.", "If the real crystal has a gap, even HSE06 may leave it too narrow or closed, since the structure was relaxed without one, which can move the bonds that set it.", "The undoped values hang on the overlap, and the coefficient above all on the assumption that electrons and holes have the same relaxation time.", "The highest power factor is sought among the dopings of 10¹⁷ to 10²¹ per cm³ that give the coefficient the carriers' own sign, and leave the Fermi level within 0.5 eV of the overlap. At 600 and 900 K it is still rising at one of those limits. At 300, 600 and 900 K its coefficient is under 100 μV/K in size, so the carriers' own conduction of heat would leave a poor thermoelectric.", "The remaining notes are on the crystal's structure and ground state.", "The ground state's bands, in r²SCAN+rVV10, touch or overlap only slightly, and that functional can close a real gap."]}, "run_times": {"this_property": ["r²SCAN single point (4 atoms, 98 k-points): 7 s on 4 vCPUs (AMD EPYC).", "r²SCAN single point (4 atoms, 2,400 k-points): 18 s on 16 vCPUs (AMD EPYC).", "r²SCAN single point with band energies, 2 runs (4 atoms, 480 k-points): 10 s (bands at 614 k-points) and 16 s (bands at 2,054 k-points) on 16 vCPUs (AMD EPYC).", "r²SCAN single point with band energies, 2 runs (4 atoms, 480 k-points): 13 s (bands at 26 k-points) and 13 s (bands at 11 k-points) on 4 vCPUs (AMD EPYC).", "r²SCAN+SOC single point with band energies, 3 runs (4 atoms, 576 k-points): from 22 s (bands at 113 k-points) to 35 s (bands at 303 k-points) on 16 vCPUs (AMD EPYC), summing to 91 s.", "BoltzTraP2, band interpolation and Boltzmann transport (4 atoms, 8 bands, 643 irreducible k-points): 11 s on 4 vCPUs (AMD EPYC).", "BoltzTraP2, band interpolation and search for valleys (4 atoms, 8 bands, 643 irreducible k-points): 8 s on 4 vCPUs (AMD EPYC).", "Together these used 39 vCPU-minutes."]}}